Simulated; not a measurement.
{"formula": "C10H18O7", "space_group": "P2_1", "property": "refractive index and optical absorption", "method": {"name": "r²SCAN+rVV10 by independent particles, moved to HSE06's gap, without excitons, local fields, phonons or spin–orbit coupling", "program": "dft", "known_error": "In our tests on three crystals of molecules or rare-gas atoms the refractive index was 6 to 9% too high, partly because their relaxed cells are denser than the measured ones."}, "notes": ["The onsets rest on HSE06's gap, which is too narrow in such crystals, and leave out excitons, which lower a real edge and so take back much of that error, or reverse it. In our two tests, that gap lay 0.3 and 0.4 eV above the measured edge of absorption.", "Coordinates of k are in the reciprocal axes of the conventional cell.", "The remaining notes are on the crystal's structure and ground state.", "In a crystal of molecules, the gap in r²SCAN+rVV10 was typically 35 to 45% narrower than by G₀W₀ in our tests."], "values": {"refractive_index_at_long_wavelengths": 1.56, "electronic_permittivity": 2.42, "refractive_index_at_589_nm": 1.57, "refractive_index_at_589_nm_by_polarisation": {"at 16° from c": 1.55, "along b": 1.57, "at 15° from a": 1.58}, "birefringence_at_long_wavelengths": 0.029, "birefringence_at_589_nm": 0.031, "abbe_number": 75, "onset_of_direct_absorption_at_1_per_μm_eV": 6.98, "onset_above_band_gap_eV": 0.34, "onset_of_direct_absorption_at_10_per_μm_eV": 7.88, "direct_absorption_at_589_nm_per_μm": 0, "efficiency_of_an_ideal_solar_cell_0.5_μm_thick_by_direct_absorption_percent": 0.0}, "structure": {"cell": {"a": 5.622, "b": 7.817, "c": 12.92, "beta": 88.7}, "sites": [["C", "2a", -0.0002, 0, 0.115], ["C", "2a", 0.0536, 0.2354, 0.2242], ["C", "2a", 0.1623, 0.2003, 0.6781], ["C", "2a", 0.1526, 0.4362, 0.9733], ["C", "2a", 0.1579, 0.7431, 0.4377], ["C", "2a", 0.21, 0.3249, 0.7636], ["C", "2a", 0.2358, 0.8528, 0.5262], ["C", "2a", 0.369, 0.2473, 0.8456], ["C", "2a", 0.3948, 0.3801, 0.9314], ["C", "2a", 0.4291, 0.7707, 0.5898], ["H", "2a", -0.0305, 0.3567, 0.2437], ["H", "2a", 0.0389, 0.1018, 0.7047], ["H", "2a", 0.0609, 0.327, 1.0089], ["H", "2a", 0.0775, 0.8851, 0.5726], ["H", "2a", 0.075, 0.1586, 0.2943], ["H", "2a", 0.1079, 0.0973, 0.9006], ["H", "2a", 0.1824, 0.0233, 0.0876], ["H", "2a", 0.2285, 0.2594, 0.1879], ["H", "2a", 0.2676, 0.6581, 0.0251], ["H", "2a", 0.2988, 0.4389, 0.7317], ["H", "2a", 0.2992, 0.9739, 0.4927], ["H", "2a", 0.3293, 0.1445, 0.6499], ["H", "2a", 0.3755, 0.6427, 0.6149], ["H", "2a", 0.416, 0.9067, 0.9434], ["H", "2a", 0.405, 0.2607, 0.4552], ["H", "2a", 0.4818, 0.4927, 0.8966], ["H", "2a", 0.4643, 0.8479, 0.6581], ["H", "2a", 0.4553, 0.721, 0.1891], ["O", "2a", 0.0172, 0.8726, 0.1923], ["O", "2a", 0.0603, 0.2905, 0.5925], ["O", "2a", 0.0992, 0.6521, 0.8465], ["O", "2a", 0.1727, 0.5608, 0.0523], ["O", "2a", 0.2792, 0.0879, 0.8822], ["O", "2a", 0.272, 0.6277, 0.3986], ["O", "2a", 0.4645, 0.8123, 0.9885]], "relaxed_in": "r²SCAN+rVV10", "starting_structure": "a measured one from the Crystallography Open Database"}, "ground_state": {"method": "r²SCAN+rVV10", "program": "dft", "energy_above_hull_meV_per_atom": 193, "magnetic_order": "none"}, "notes_on_the_results": {"notes": ["Every transition is moved up by 1.29 eV, which makes the least direct gap 6.65 eV, as in HSE06. That is also its band gap, to within 0.02 eV.", "The transition across r²SCAN+rVV10's least direct gap, at a point near k = (0.07, 0, −0.49), is forbidden or nearly so: its Kane energy 2|p|²/m is under 0.01 eV. The first transition at that point whose mean Kane energy is 1 eV or more lies 2.20 eV higher.", "Direct absorption that is under 1 per μm, but can still matter in a thick piece, begins at the least direct gap of 6.65 eV.", "Some polarisation reaches 1 per μm at 6.83 eV, and at 7.34 eV all of them do, a spread of 0.52 eV. The first polarisation lies at 41° from a and the last at 25° from c, 25° apart. In between, the strongest absorption falls back to 0.84 per μm, at 6.86 eV.", "Up to 14 eV, the mean ε₂, smoothed by 0.1 eV, has a peak of 0.91 at 8.2 eV.", "The remaining notes are on the crystal's structure and ground state.", "Its volume ends 8% smaller than in the measured structure from which it began. The calculation leaves out thermal and zero-point expansion."]}, "run_times": {"this_property": ["HSE06 single point with band energies (70 atoms, 18 k-points, bands at 7 k-points): 53 s on 32 vCPUs (Intel Xeon).", "r²SCAN+rVV10 single point with independent-particle optics (70 atoms, 30 k-points, 251 bands, k·p interpolation between the k-points): 1.7 min on 16 vCPUs (Intel Xeon).", "r²SCAN+rVV10 single point with independent-particle optics (70 atoms, 30 k-points, 1 k-point for the optics, 106 empty bands): 52 s on 16 vCPUs (Intel Xeon).", "Together these used 69 vCPU-minutes."]}}